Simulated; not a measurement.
{"formula": "FrCrF4", "space_group": "P-62m", "property": "magnetic ground state among collinear orders", "method": {"name": "r²SCAN+U (U = 1 eV on Cr)", "program": "dft", "known_error": "On oxides and halides with a U in our tests, it told rightly whether a magnet has a net moment or is an antiferromagnet in 158 of 184, missed measured ordered moments by 0.3 μB on average, and gave an order to 10 of 11 that really have none."}, "notes": ["The moments are spins alone, and a site's is that within a sphere whose radius is about 0.4 of its atom's shortest bond.", "The values with spin–orbit coupling rest on a further run, with no atom moved and the spins started along c. All the others leave it out.", "Nearly all the compounds of Fr from which the hull is built are copies of like elements' compounds, so a missing competing phase is likelier than usual.", "In our tests on five chlorides and bromides, the gap in r²SCAN with a U was up to 1.5 eV too narrow. We have tested no fluoride, whose gap may be several eV too narrow."], "caution": "Some of these results are doubtful; see the notes after them.", "structure": {"cell": {"a": 9.781, "c": 3.899}, "sites": [["Fr", "3f", 0.4278, 0, 0], ["Cr", "3g", 0.7784, 0, 0.5], ["F", "3f", 0.782, 0, 0], ["F", "3g", 0.1642, 0, 0.5], ["F", "6k", 0.1586, 0.7265, 0.5]], "relaxed_in": "r²SCAN+U (U = 1 eV on Cr)", "starting_structure": "a guess, made by putting other elements into another crystal's structure, with its cell estimated from like compounds, by learned potentials and a fit to DFT's volumes"}, "values": {"magnetic_order": "antiferromagnetic", "kind_of_order_is_decided_in_this_method": true, "net_moment_μB_per_formula_unit": 0.0, "site_moments_μB": {"Cr": [2.35, -2.35]}, "with_spin_orbit": {"sizes_of_spin_moments_μB": {"Cr": 2.35}}, "without_it_on_the_same_k_points": {"sizes_of_spin_moments_μB": {"Cr": 2.35}}, "list_of_orders": [{"order": "the ground state's order (spins opposed in 2/3 of the Cr–Cr pairs at 3.75 Å, all at 3.91 Å and 2/3 at 6.79 Å)", "energy_meV_per_magnetic_atom": -16.4}, {"order": "spins opposed in 2/3 of the Cr–Cr pairs at 3.75 Å, all at 3.91 Å and 1/3 at 6.79 Å", "energy_meV_per_magnetic_atom": -16.3}, {"order": "spins opposed in none of the Cr–Cr pairs at 3.75 Å, all at 3.91 Å and none at 6.79 Å", "energy_meV_per_magnetic_atom": -11.9}, {"order": "spins opposed in none of the Cr–Cr pairs at 3.75 Å, all at 3.91 Å and 2/3 at 6.79 Å", "energy_meV_per_magnetic_atom": -11.9}, {"order": "parallel spins", "energy_meV_per_magnetic_atom": 0}]}, "ground_state": {"method": "r²SCAN+U", "program": "dft", "energy_above_hull_meV_per_atom": 0}, "notes_on_the_results": {"notes": ["By their coarse meshes of k-points, the list's energies can be several meV off.", "Spins are opposed in 2/3 of the Cr–Cr pairs at 3.75 Å and in all at 3.90 Å. The pairs that F bridges at over 140° are Cr–F–Cr at 3.75 Å (149°), 2/3 opposed; and Cr–F–Cr at 3.90 Å (178°), all opposed.", "This is the lowest state found from nine collinear starts. The list's distances and energies, per Cr, are from rougher runs with fewer k-points, on the structure relaxed from parallel spins. With the two compared states relaxed and with the full k-points, this state lies 16.9 meV per Cr below parallel spins. The list leaves out further states, from −4.5 up."]}}